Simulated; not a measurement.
{"formula": "Ce(SO4)2·4H2O", "space_group": "Fddd", "property": "Seebeck coefficient against doping and temperature", "of": {"carriers": "electrons"}, "method": {"name": "Boltzmann equation at a constant relaxation time, on r²SCAN's bands with spin–orbit coupling and without rVV10", "program": "The DFT code and BoltzTraP2 26.3.1", "known_error": "In our only tests with gaps over 1 eV in r²SCAN, on three oxides and TiCoSb, whose gaps reach 2.2 eV, it fell short of all 14 measured coefficients, typically by a third. Our checks add no k-points between the lines that a note describes, so a value can occasionally be off by several times what they show, above all where many bands cross near an edge, as in a supercell."}, "notes": ["Each mass is that of one parabolic band with as many electrons and the same conductivity or Seebeck coefficient. Those are of the electrons alone, and count the undoped crystal's own among them.", "While one sign of carrier conducts, the coefficient depends on how the relaxation time changes with energy, and not on its length. The second set of values has scattering in proportion to the density of states, which in doped crystals missed measurements by more, nearly always falling short, and sometimes had the wrong sign.", "Doping only moves the Fermi level in the static crystal's bands, which is crude at 10²¹ per cm³. Phonon drag and polarons are left out, and whether the crystal can be so doped or so heated isn't calculated.", "The remaining notes are on the crystal's structure and ground state.", "The gap in r²SCAN+rVV10 is typically 20 to 30% too narrow, by our tests."], "caution": "Some of these results are doubtful; see the notes after them.", "values": {"net_doping_per_cm3": [1e+18, 1e+19, 1e+20, 1e+21], "seebeck_coefficient_microvolt_per_K": {"300 K": [-855, -656, -458, -262], "600 K": [-872, -700, -502, -302], "900 K": [773, null, -488, -306]}, "seebeck_coefficient_with_scattering_by_density_of_states_microvolt_per_K": {"300 K": [-875, -677, -479, -284], "600 K": [-817, -714, -516, -316], "900 K": [834, 619, -454, -315]}, "seebeck_coefficient_by_axis_microvolt_per_K": {"a": {"300 K": [-889, -690, -492, -297], "600 K": [-876, -715, -516, -316], "900 K": [818, 321, -486, -312]}, "b": {"300 K": [-846, -647, -449, -252], "600 K": [-886, -695, -497, -298], "900 K": [635, -290, -498, -304]}, "c": {"300 K": [null, null, null, null], "600 K": [null, null, null, null], "900 K": [null, null, null, null]}}, "conductivity_over_relaxation_time_1e18_per_ohm_m_s": {"300 K": [4.2e-05, 0.00042, 0.0042, 0.04], "600 K": [3.3e-05, 0.00033, 0.0033, 0.032], "900 K": [null, 0.00055, 0.0027, 0.026]}, "conductivity_over_relaxation_time_by_axis_1e18_per_ohm_m_s": {"a": {"300 K": [2.7e-05, 0.00027, 0.0027, 0.026], "600 K": [2.6e-05, 0.00025, 0.0025, 0.025], "900 K": [0.0016, 0.00055, 0.0022, 0.021]}, "b": {"300 K": [9.6e-05, 0.00096, 0.0096, 0.09], "600 K": [7e-05, 0.0007, 0.007, 0.068], "900 K": [0.00096, 0.00076, 0.0056, 0.055]}, "c": {"300 K": [null, null, null, null], "600 K": [null, null, null, null], "900 K": [null, null, null, null]}}, "undoped_seebeck_coefficient_microvolt_per_K": {"600 K": 1129, "900 K": 781}, "undoped_seebeck_coefficient_with_scattering_by_density_of_states_microvolt_per_K": {"600 K": 1171, "900 K": 819}, "undoped_seebeck_coefficient_by_axis_microvolt_per_K": {"a": {"600 K": 1166, "900 K": 817}, "b": {"600 K": 1008, "900 K": 701}, "c": {"600 K": null, "900 K": null}}, "undoped_conductivity_over_relaxation_time_1e18_per_ohm_m_s": {"600 K": null, "900 K": null}, "undoped_conductivity_over_relaxation_time_by_axis_1e18_per_ohm_m_s": {"a": {"600 K": 2.4e-05, "900 K": 0.002}, "b": {"600 K": 1.5e-05, "900 K": 0.0012}, "c": {"600 K": null, "900 K": null}}, "undoped_carriers_of_each_sign_per_cm3": {"600 K": 1.7e+16, "900 K": 1.7e+18}, "fermi_level_above_the_conduction_band_bottom_eV": {"300 K": [-0.23, -0.17, -0.11, -0.05], "600 K": [-0.48, -0.36, -0.24, -0.12], "900 K": [-0.67, -0.55, -0.38, -0.2]}, "conductivity_mass_in_electron_masses": {"300 K": [670, 670, 670, 710], "600 K": [860, 860, 860, 880], "900 K": [null, 1100, 1100, 1100]}, "seebeck_mass_in_electron_masses": {"300 K": [16, 16, 16, 16], "600 K": [12, 12, 11, 11], "900 K": [8.0, null, 7.9, 7.7]}, "highest_power_factor_over_relaxation_time_1e10_W_per_m_K2_s": {"300 K": 0.27, "600 K": 0.29, "900 K": null}, "doping_at_that_power_factor_per_cm3": {"300 K": 1e+21, "600 K": 1e+21, "900 K": null}, "seebeck_coefficient_at_that_power_factor_microvolt_per_K": {"300 K": -262, "600 K": -302, "900 K": null}, "gap_of_these_bands_eV": 1.33}, "structure": {"origin_choice": 2, "cell": {"a": 5.504, "b": 12.199, "c": 26.688}, "sites": [["Ce", "8a", 0.125, 0.125, 0.125], ["H", "32h", 0.0535, 0.0042, 0.3045], ["H", "32h", 0.1228, 0.3485, 0.9781], ["S", "16g", 0.125, 0.125, 0.4319], ["O", "32h", 0.0931, 0.3589, 0.7128], ["O", "32h", 0.0999, 0.0274, 0.8511], ["O", "32h", 0.1064, 0.3151, 0.3053]], "relaxed_in": "r²SCAN+rVV10", "starting_structure": "a calculated one from the Materials Project"}, "ground_state": {"method": "r²SCAN+rVV10", "program": "dft", "energy_above_hull_meV_per_atom": 0, "magnetic_order": "none"}, "notes_on_the_results": {"notes": ["Those differ slightly, which adds to the error of any difference between the runs, and can by itself fail a check.", "The undoped crystal's own electrons and holes change the coefficient by 10 μV/K or more up to 10¹⁸ per cm³ at 600 K and up to 10²⁰ at 900 K, and the second set's often at heavier doping and lower temperature too. Those values, of which some even have their sign reversed, hang on the gap, and on giving electrons and holes the same relaxation time. r²SCAN usually makes a gap too narrow. HSE06 gives these bands a gap of 2.56 eV.", "The electrons are so heavy that they may hop rather than move in bands, which the calculation assumes.", "The bands have a gap of 1.33 eV, against a gap of 1.45 eV without spin–orbit coupling. r²SCAN puts empty f bands too low and filled ones too high, so these results would be unreliable if the narrow f bands of Ce lay near a band edge, which this calculation doesn't tell.", "The electrons are so heavy that their band is probably the f band of Ce, so these values are unreliable.", "The sums count the calculated bands' states within 1.2 eV of the band edges, with BoltzTraP2's limit on the Fermi function's argument (fd._FD_XMAX) set to 60. For the second set, our script finds the mean squared velocity at each energy in bins of 0.005 meV, on up to eight randomly shifted k-meshes.", "BoltzTraP2 interpolated the bands from 153 k-points that symmetry leaves distinct, and misses further points near the edges by about 2 meV. The crystal's lattice planes lie up to 13.3 Å apart, so each k-point near a band edge was put on a line of 16 across the zone, at right angles to those planes. As a check, the sums were repeated with lines of half as many, and with a Fourier series that is smoother from one line to the next, each time with other random shifts. That changes the given tables of Seebeck coefficients and conductivities by 5% or less, with a coefficient's size taken as at least 86 μV/K and at most 500. Any that it changes by over 5%, or doesn't give, is null, as is an axis's coefficient wherever its conductivity is. So is any mass or power factor that rests on one, or itself changes by over 10%, or whose best doping isn't settled.", "The undoped values hang on the gap, and the coefficient above all on the assumption that electrons and holes have the same relaxation time. At 600 K they hold only for a perfect crystal, since a real one's defects can outnumber so few carriers. At 300 K so few carriers cross the gap that they aren't given.", "The values without an axis are for grains of all orientations side by side. It can conduct under 5% as well along c as it does at best, so the coefficient there is of little use, and a few carriers of the other sign can set it.", "The highest power factor is sought among the dopings of 10¹⁷ to 10²¹ per cm³ that give the coefficient the carriers' own sign, and leave the Fermi level within 0.5 eV of the gap. At 300 and 600 K it is still rising at one of those limits."]}, "run_times": {"this_property": ["r²SCAN single point (46 atoms, 20 k-points): 38 s on 4 vCPUs (AMD EPYC).", "r²SCAN single point (46 atoms, 80 k-points): 21 s on 16 vCPUs (AMD EPYC).", "r²SCAN single point with band energies, 3 runs (46 atoms, 20 k-points): from 13 s (bands at 7 k-points) to 19 s (bands at 42 k-points) on 16 vCPUs (AMD EPYC), summing to 46 s.", "r²SCAN+SOC single point with band energies, 2 runs (46 atoms, 20 k-points): 38 s (bands at 23 k-points) and 68 s (bands at 36 k-points) on 16 vCPUs (Intel Xeon).", "r²SCAN+SOC single point with band energies (46 atoms, 20 k-points, bands at 132 k-points): 20 min on 16 vCPUs (Intel Xeon).", "BoltzTraP2, band interpolation and Boltzmann transport, 3 runs (46 atoms, 30 bands): from 22 s (85 irreducible k-points) to 34 s (153 irreducible k-points) on 4 vCPUs (AMD EPYC), summing to 84 s.", "Together these used 6.3 vCPU-hours."]}}